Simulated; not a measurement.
{"formula": "AgCrSe2", "space_group": "R-3m", "property": "relaxed structure and formation energy", "method": {"name": "r²SCAN", "program": "dft", "known_error": "On compounds other than oxides and halides in our tests, it missed measured formation enthalpies by 0.06 eV per atom and volumes by 1.6% on average. Its competing phases and elements may have used any of our builds. Put on one zero, their energies agreed within 0.13 meV per atom in nine of ten, but about one magnetic run in fifty ended in another state."}, "notes": ["A learned potential took the relaxation's first steps, and DFT finished it. No distortion of lower symmetry was looked for, except any that an order of spins or orbitals brings, so the crystal may be unstable against one.", "The hull is built from a list of measured and predicted phases of these elements, in the same method. Most of those were relaxed by a learned potential and then loosely by DFT, which in a few left the potential's cell as it was.", "In our tests the cohesive energies of 22 transition metals missed by 0.4 eV per atom on average, and a compound carries its elements' errors in proportion.", "The formation energy is relative to fcc Ag, antiferromagnetic bcc Cr and trigonal Se.", "Its gap is called direct or indirect in the zone of the magnetic cell, which is twice as large as the crystal's primitive cell and folds its bands.", "r²SCAN can choose the wrong magnetic order, or give one to a crystal that really has none."], "caution": "Some of these results are doubtful; see the notes after them.", "structure": {"cell": {"a": 3.72, "c": 19.918}, "sites": [["Ag", "3a", 0, 0, 0], ["Cr", "3b", 0, 0, 0.5], ["Se", "6c", 0, 0, 0.2372]], "relaxed_in": "r²SCAN", "before_relaxation": {"source": "a calculated one from the Alexandria database", "space_group": "R-3m", "cell": {"a": 3.719, "c": 20.15}, "sites": [["Ag", "3a", 0, 0, 0], ["Cr", "3b", 0, 0, 0.5], ["Se", "6c", 0, 0, 0.2366]]}}, "values": {"formation_energy_eV_per_atom": -0.547, "energy_above_hull_meV_per_atom": 33, "cohesive_energy_eV_per_atom": 3.4, "band_gap_eV": 0.42, "gap_is_direct": false, "least_direct_gap_eV": 1.03, "density_g_per_cm3": 6.63, "volume_Å3_per_atom": 19.89, "magnetic_order": "antiferromagnetic", "kind_of_order_is_decided_in_this_method": true, "net_moment_μB_per_formula_unit": 0.0, "dimensions_of_bonding": 3, "is_polar": false, "nearest_neighbours_Å": {"Cr–Se": 2.57, "Ag–Se": 2.88}, "neighbours": {"Ag": "6 Se at 2.88 Å [AgSe₆ octahedron, angles 81 to 99°]", "Cr": "6 Se at 2.57 Å [CrSe₆ octahedron]", "Se": "3 Cr at 2.57 Å and 3 Ag at 2.88 Å"}, "shortest_distances_of_other_pairs_Å": {"Ag–Ag": 3.72, "Cr–Cr": 3.72, "Ag–Cr": 3.95}, "lowest_mixture_of_other_formulas": [{"formula": "Cr2Se3", "space_group": "R-3", "share_of_atoms": 0.625, "formation_energy_eV_per_atom": -0.834, "structure_is_from": "the Materials Project"}, {"formula": "Ag2Se", "space_group": "P2_12_12_1", "share_of_atoms": 0.375, "formation_energy_eV_per_atom": -0.132, "structure_is_from": "the Materials Project"}], "energy_above_that_mixture_meV_per_atom": 24}, "measured": ["Measured on AgCrSe2 (ordered layered phase, R3m): band gap 0.5 eV (single crystal, optical conductivity from reflectivity).", "Measured on AgCrSe2 (hexagonal delafossite-type, polar R3m): saturation moment per atom 0.7 μB (single crystal, in a saturating field, pulsed-field magnetization).", "Measured on CrAgSe2 (R3m): smallest direct gap 0.84 eV (film, 100 nm, optical absorption edge).", "Measured on CrAgSe2 (R3m): volume 20.66 Å³/atom (4 K, diffraction).", "Measured on CrAgSe2 (R3m): volume 20.74 Å³/atom (300 K, diffraction)."], "notes_on_the_results": {"notes": ["Through its 6 Se, Ag shares edges with 6 Ag and 6 Cr, and corners with 6 Cr. Through its 6 Se, Cr shares edges with 6 Ag and 6 Cr, and corners with 6 Ag.", "The crystal lies 33 meV per atom above another structure of this formula, a measured one (COD 9012117) in space group R3m. That structure has a formation energy of −0.580 eV per atom and 21.2 Å³ per atom, and is listed with 4 atoms in its primitive cell. On its own mesh of k-points, that structure's gap is 0.6 eV in r²SCAN (a full calculation may find another magnetic order, and a gap that differs by about 1 eV).", "Without a U, the gap in r²SCAN of a compound with moments on an open d shell can be several times too narrow."]}, "run_times": {"relaxation_and_ground_state": ["The learned potential PET-OMat, first guess at the structure, which DFT may not use (4 atoms): 8 s on 4 vCPUs (AMD EPYC).", "r²SCAN single point, 8 runs: from 6 s (4 atoms, 578 k-points, light settings) to 14 s (4 atoms, 1,600 k-points, spin-polarised, light settings) on 4 vCPUs (AMD EPYC), summing to 82 s.", "r²SCAN single point, 7 runs (spin-polarised): from 10 s (8 atoms, 392 k-points, light settings) to 28 s (16 atoms, 200 k-points, light settings) on 16 vCPUs (AMD EPYC), summing to 2.2 min.", "r²SCAN relaxation, 2 runs (4 atoms, spin-polarised): 11 s (500 k-points, 2 steps) and 14 s (256 k-points, 5 steps) on 4 vCPUs (AMD EPYC).", "r²SCAN relaxation, 2 runs (4 atoms, spin-polarised, 4 steps): 20 s (3,136 k-points) and 22 s (2,916 k-points) on 16 vCPUs (AMD EPYC).", "r²SCAN single point with band energies, 3 runs (8 atoms, 1,568 k-points, spin-polarised): from 20 s (bands at 89 k-points) to 26 s (bands at 36 k-points) on 16 vCPUs (AMD EPYC), summing to 67 s.", "Together these used 72 vCPU-minutes."]}}